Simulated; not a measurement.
{"formula": "Sc8PtCu2", "space_group": "C2/m", "property": "electric field gradients and quadrupole couplings", "method": {"name": "r²SCAN", "program": "dft", "known_error": "These runs use the DFT code's usual PAW data, as the ground state did."}, "notes": ["The gradients are for atoms at rest. Vzz is the tensor's principal value of largest size. A coupling is the size of eQVzz/h, for the isotope's tabulated quadrupole moment Q (Stone, IAEA, INDC(NDS)-0833, 2021). A site's number counts its element's sites in the structure's order.", "Spin–orbit coupling is left out, which can move the gradients at and beside Pt. In our tests it moved some heavy elements' by next to nothing, and Bi's in Bi₂Se₃ by over half.", "We haven't compared a gradient at Pt with measurement, so the known error doesn't cover it.", "The gradients are those of the magnetic state, whose order, uneven filling of the orbitals or slight distortion can give a site a gradient or an asymmetry that the structure's symmetry forbids. Where it makes a site's atoms differ, the largest is given. An NQR line leaves out the hyperfine field of that order, which would split it.", "The remaining notes are on the crystal's structure and ground state.", "r²SCAN can give a metal moments that are too large, or that the real one lacks, and can choose the wrong order."], "caution": "Some of these results are doubtful; see the notes after them.", "values": {"sites": {"Sc1": {"Vzz_1e21_V_per_m2": -2.21, "asymmetry": 0.9, "isotope": "45Sc", "quadrupole_coupling_size_MHz": 11.7, "highest_NQR_line_MHz": 2.3}, "Sc2": {"Vzz_1e21_V_per_m2": -2.61, "asymmetry": 0.13, "isotope": "45Sc", "quadrupole_coupling_size_MHz": 13.9, "highest_NQR_line_MHz": 2.97}, "Sc3": {"Vzz_1e21_V_per_m2": -1.66, "asymmetry": 0.12, "isotope": "45Sc", "quadrupole_coupling_size_MHz": 8.84, "highest_NQR_line_MHz": 1.89}, "Sc4": {"Vzz_1e21_V_per_m2": 2.04, "asymmetry": 0.14, "isotope": "45Sc", "quadrupole_coupling_size_MHz": 10.8, "highest_NQR_line_MHz": 2.32}, "Pt": {"Vzz_1e21_V_per_m2": -7.88, "asymmetry": 0.55, "Vzz_axis": "along b"}, "Cu": {"Vzz_1e21_V_per_m2": -4.15, "asymmetry": 0.39, "isotope": "63Cu", "quadrupole_coupling_size_MHz": 22.1, "highest_NQR_line_MHz": 11.3}}}, "structure": {"cell": {"a": 15.925, "b": 4.735, "c": 6.305, "beta": 108.71}, "sites": [["Sc", "4i", 0.0932, 0, 0.4512], ["Sc", "4i", 0.1705, 0, 0.9766], ["Sc", "4i", 0.3036, 0, 0.6864], ["Sc", "4i", 0.4694, 0, 0.2177], ["Pt", "2a", 0, 0, 0], ["Cu", "4i", 0.3186, 0, 0.2934]], "relaxed_in": "r²SCAN", "starting_structure": "a guess, made by putting other elements into a known structure and scaling its cell"}, "ground_state": {"method": "r²SCAN", "program": "dft", "energy_above_hull_meV_per_atom": 16, "magnetic_order": "antiferromagnetic", "kind_of_order_is_decided_in_this_method": false}, "notes_on_the_results": {"notes": ["By Löwdin's projections in the DFT code, Pt's d orbitals hold 8.95 electrons, and dxy + dx²−y² − (dxz + dyz)/2 − dz² is −0.03, with z along the axis of Vzz. These counts move charge from anions to cations, so they compare only between sites with like neighbours, and to about 0.03 electron. A positive imbalance makes Vzz more positive, but uneven p orbitals, which aren't counted, often outweigh it.", "The gradient at Pt is what is left of large parts that cancel.", "At Sc1, Sc2, Sc3, Sc4 and Cu, a coarser mesh of k-points may change the gradient by up to a quarter, or by 0.04 × 10²¹ V/m² where it is small.", "Where the asymmetry is near 1, Vzz's sign and axis say little.", "The remaining notes are on the crystal's structure and ground state.", "The magnetic order is undecided, since the lowest states are too close to rank with confidence."]}, "run_times": {"this_property": ["r²SCAN single point with electric field gradients (22 atoms, 432 k-points, spin-polarised): 12 min on 16 vCPUs (Intel Xeon).", "r²SCAN single point with electric field gradients on a coarser k-mesh as a check (22 atoms, 216 k-points, spin-polarised): 1.7 min on 16 vCPUs (Intel Xeon).", "r²SCAN single point (22 atoms, 216 k-points, spin-polarised): 2.3 min on 16 vCPUs (AMD EPYC).", "Together these used 4.4 vCPU-hours."]}}